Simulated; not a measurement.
{"formula": "Zr2TiRh5", "space_group": "Pbam", "property": "electric field gradients and quadrupole couplings", "method": {"name": "r²SCAN", "program": "dft", "known_error": "In our tests on 74 crystals, 83 quadrupole couplings of various elements lay typically 10% from the measured ones, and within 25% four times in five, though small ones can be far off."}, "notes": ["The gradients are for atoms at rest. Vzz is the tensor's principal value of largest size. A coupling is the size of eQVzz/h, for the isotope's tabulated quadrupole moment Q (Stone, IAEA, INDC(NDS)-0833, 2021). A site's number counts its element's sites in the structure's order."], "caution": "Some of these results are doubtful; see the notes after them.", "structure": {"cell": {"a": 5.554, "b": 10.811, "c": 4.175}, "sites": [["Zr", "4g", 0.1621, 0.3557, 0], ["Ti", "2b", 0, 0, 0.5], ["Rh", "2d", 0, 0.5, 0.5], ["Rh", "4g", 0.1789, 0.1034, 0], ["Rh", "4h", 0.0905, 0.7607, 0.5]], "relaxed_in": "r²SCAN", "starting_structure": "a guess, made by putting other elements into another crystal's structure, and relaxing or resizing it with learned potentials"}, "values": {"sites": {"Zr": {"Vzz_1e21_V_per_m2": -0.88, "asymmetry": 0.22, "isotope": "91Zr", "quadrupole_coupling_size_MHz": 3.73, "highest_NQR_line_MHz": 1.11}, "Ti": {"Vzz_1e21_V_per_m2": 2.69, "asymmetry": 0.6, "Vzz_axis": "towards a neighbouring Rh", "isotope": "49Ti", "quadrupole_coupling_size_MHz": 16.0, "highest_NQR_line_MHz": 3.31}, "Rh1": {"Vzz_1e21_V_per_m2": -7.61, "asymmetry": 0.28}, "Rh2": {"Vzz_1e21_V_per_m2": -3.18, "asymmetry": 0.91}, "Rh3": {"Vzz_1e21_V_per_m2": -7.88, "asymmetry": 0.37}}}, "ground_state": {"method": "r²SCAN", "program": "dft", "energy_above_hull_meV_per_atom": 0, "magnetic_order": "none"}, "notes_on_the_results": {"notes": ["At Zr, Rh1, Rh2 and Rh3, a coarser mesh of k-points may change the gradient by up to a quarter, or by 0.04 × 10²¹ V/m² where it is small.", "Where the asymmetry is near 1, Vzz's sign and axis say little."]}, "run_times": {"this_property": ["r²SCAN single point with electric field gradients, 2 runs (16 atoms): 13 s (378 k-points) and 20 s (704 k-points) on 16 vCPUs (AMD EPYC)."]}}